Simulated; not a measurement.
{"series": "WBr5* + Si* → WBr4* + SiBr* on tetragonal WSi₂(112)", "what_changes": "the layer that covers the face", "about": "These values are gathered from the members' own records, and the series may have further members that aren't given here. A pair of members is compared in the methods that have both. The methods disagree on it if two put it in opposite orders, each by more than any stated margin, and it's otherwise too close to tell if one is within that margin. Signs are counted likewise. A percentage is null where the mean size is within the margin. Agreement between methods doesn't show that they're right.", "quantities": [{"quantity": "the top above the reactants, in eV", "methods_and_checks": ["Plane-wave PAW DFT. rev-vdW-DF2 made the structures and vibrations, from starts that learned potentials proposed, and r²SCAN+rVV10, optB88-vdW and RPBE are single points on those structures. optB88-vdW is close kin to rev-vdW-DF2, so their agreement shows little. RPBE has no dispersion, so it binds large fragments too weakly, to the slab and to each other. A star marks what is adsorbed. Energies are electronic, with no zero-point energy unless they say so. PET-MAD ran with D3 dispersion. A covered cell keeps its whole layer, and no barrier to getting through that is counted. Against 15 barriers of small molecules on Ru, Rh, Ir and NiAl, derived from measurements (three are those of functionals that match molecular beams, one of them RPBE), the mean absolute error was 0.41 eV (46% of the mean size) in rev-vdW-DF2, 0.50 (55%) in r²SCAN+rVV10, 0.35 (39%) in optB88-vdW and 0.16 (18%) in RPBE. On average rev-vdW-DF2 put the 7 from the gas 0.56 eV (77%) too low, the 5 splittings on the surface 0.29 eV (31%) too low and the 3 recombinations 0.28 eV (22%) too high. In rev-vdW-DF2, 29 differences between them of over 0.2 eV (0.87 on average) were 58% off, and 86% had the right sign. So rev-vdW-DF2 missed our pass mark (0.2 eV and 25%, with differences under 50% off and 85% right in sign). RPBE met it. Trends between faces are barely tested. No measured case had a halogen, a precursor or a large ligand, or was on Mo or a silicide. That check is of clean faces. Among spectators only two values were checked, water's binding among O on Ru and CO's barrier to burning among O on Rh (with 0.44 of a layer, against the measured 0.5), and the mean absolute error was 0.18 eV (20% of the mean size) in rev-vdW-DF2, 0.33 (37%) in r²SCAN+rVV10, 0.18 (21%) in optB88-vdW and 0.27 (30%) in RPBE. These are too few for a pass."], "members": [{"member": "none", "rev-vdW-DF2": 0.85, "r²SCAN+rVV10": 0.84, "optB88-vdW": 0.84, "RPBE": 0.84}, {"member": "Si*, 18 in the cell, or 14.5 a nm²", "note": "On the lowest proposed path DFT couldn't converge this step's saddle, so the barrier is only an estimate, which may be too high or too low. Its own record lists doubts.", "rev-vdW-DF2": 1.49, "r²SCAN+rVV10": 1.53, "optB88-vdW": 1.54, "RPBE": 1.38}], "agreement": {"margin": 0.05, "all methods but RPBE": {"on_each_member's_sign": {"agree": 2, "disagree": 0}, "on_each_pair's_order": {"agree": 1, "disagree": 0}}, "all methods": {"on_each_member's_sign": {"agree": 2, "disagree": 0}, "on_each_pair's_order": {"agree": 1, "disagree": 0}}, "r²SCAN+rVV10 against rev-vdW-DF2": {"on_each_member's_sign": {"agree": 2, "disagree": 0}, "on_each_pair's_order": {"agree": 1, "disagree": 0}, "mean_difference": 0.015, "mean_absolute_difference_as_percent_of_the_mean_size": 2.1, "mean_absolute_difference_in_changes_between_members_as_percent_of_their_mean_size": 7.8}, "optB88-vdW against rev-vdW-DF2": {"on_each_member's_sign": {"agree": 2, "disagree": 0}, "on_each_pair's_order": {"agree": 1, "disagree": 0}, "mean_difference": 0.02, "mean_absolute_difference_as_percent_of_the_mean_size": 2.6, "mean_absolute_difference_in_changes_between_members_as_percent_of_their_mean_size": 9.4}, "RPBE against rev-vdW-DF2": {"on_each_member's_sign": {"agree": 2, "disagree": 0}, "on_each_pair's_order": {"agree": 1, "disagree": 0}, "mean_difference": -0.06, "mean_absolute_difference_as_percent_of_the_mean_size": 5.1, "mean_absolute_difference_in_changes_between_members_as_percent_of_their_mean_size": 15.6}}}]}